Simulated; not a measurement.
{"material": "amorphous Ge₂₂Se₃₉Te₃₉", "nominal_atomic_percent": {"Ge": 22.0, "Se": 39.0, "Te": 39.0}, "how_its_cells_were_made": "A learned potential (a NEP) cooled 6 melts of about 100 atoms (starting temperature 1200 K) at 0.7 K/ps, under 0.3 GPa, and another, PET-MAD, annealed them. VASP, in r²SCAN+rVV10 without spin, then relaxed each glass's atoms and volume at 0 K. The melts were cooled under a load, which was chosen to bring six trial glasses near their measured densities. So fast a quench leaves more disorder than a real glass has, and the composition may really crystallise or unmix.", "cell": "Number 2 of 6. One cell's values scatter about the glass's.", "atoms_in_the_cell": {"Ge": 22, "Se": 39, "Te": 39}, "structure": {"method": "A learned potential's quench, last relaxed in r²SCAN+rVV10 by our DFT code.", "cubic_cell_side_angstrom": 14.886, "positions_angstrom": {"Ge": [[11.33, 12.74, 7.35], [4.75, 1.84, 0.53], [14.79, 4.93, 8.7], [3.59, 1.7, 6.1], [14.79, 8.6, 10.7], [0.27, 12.63, 12.24], [13.88, 3.55, 0.96], [10.83, 3.28, 3.19], [12.01, 10.98, 10.82], [10.12, 9.12, 8.21], [7.17, 2.85, 13.79], [12.52, 10.72, 13.22], [10.19, 2.91, 9.83], [4.56, 4.57, 8.0], [2.2, 0.01, 13.87], [4.47, 14.48, 8.77], [9.94, 4.97, 12.79], [6.55, 2.51, 10.16], [12.28, 3.73, 6.48], [2.83, 7.53, 9.08], [14.35, 0.56, 1.54], [13.07, 4.33, 11.12]], "Se": [[4.05, 8.93, 7.58], [0.37, 2.52, 2.58], [11.35, 8.77, 10.23], [6.01, 3.86, 0.74], [12.13, 2.15, 10.97], [9.55, 2.83, 13.74], [10.75, 10.04, 14.63], [12.58, 5.62, 9.21], [9.66, 13.9, 6.15], [6.75, 3.68, 8.08], [13.21, 12.95, 13.59], [6.38, 0.62, 14.16], [6.2, 4.02, 11.98], [5.52, 0.37, 6.74], [1.15, 13.93, 0.91], [0.56, 4.26, 10.91], [2.3, 8.61, 11.08], [9.55, 4.97, 4.2], [14.51, 3.19, 7.09], [2.31, 5.44, 1.19], [5.28, 12.41, 9.44], [11.33, 10.44, 6.64], [3.89, 13.33, 13.44], [9.44, 1.72, 2.02], [12.02, 4.76, 1.77], [9.47, 5.09, 10.47], [2.85, 2.95, 7.97], [13.21, 1.62, 14.62], [4.08, 0.82, 2.56], [0.9, 14.88, 11.83], [12.16, 2.1, 4.72], [13.37, 13.83, 6.83], [12.3, 5.44, 13.08], [4.23, 5.83, 9.94], [1.08, 6.71, 7.67], [10.34, 2.74, 7.49], [4.71, 1.12, 10.59], [8.53, 1.21, 10.28], [2.84, 2.28, 14.05]], "Te": [[4.12, 5.83, 5.75], [9.87, 6.88, 6.91], [0.31, 5.27, 14.42], [11.83, 8.08, 1.01], [10.72, 13.03, 9.88], [7.66, 9.56, 8.9], [13.96, 12.57, 4.64], [5.42, 7.19, 14.38], [5.99, 8.75, 3.67], [8.11, 13.15, 1.6], [6.74, 6.79, 5.73], [7.99, 1.28, 4.07], [8.68, 6.76, 14.12], [4.85, 11.14, 2.09], [1.82, 14.3, 8.29], [3.05, 7.83, 0.92], [4.05, 3.15, 3.97], [0.5, 10.23, 2.44], [9.35, 11.36, 3.5], [1.87, 9.11, 4.56], [12.84, 9.39, 3.16], [14.49, 11.36, 9.97], [5.71, 9.29, 12.52], [7.16, 3.9, 4.27], [2.14, 11.32, 13.53], [2.94, 11.27, 7.97], [14.58, 9.14, 13.4], [12.53, 13.99, 2.68], [8.29, 8.48, 11.65], [1.76, 14.84, 5.57], [5.33, 12.84, 4.23], [8.84, 11.93, 12.6], [9.84, 13.8, 14.39], [7.69, 12.91, 7.61], [12.35, 6.31, 5.84], [8.64, 8.89, 2.68], [0.54, 10.38, 6.62], [6.58, 10.97, 5.92], [6.83, 11.32, 14.64]]}}, "density": {"method": "The volume that VASP's r²SCAN+rVV10 gave after the learned potential's quench.", "known_error": "It was about 4% under the measured density in 32 chalcogenide glasses and films.", "g_per_cm3": 4.86}, "thermal_conductivity": {"method": "Calculated by the harmonic theory of Allen and Feldman, in r²SCAN+rVV10 without spin, by our plane-wave PAW DFT code. That relaxed the cell's atoms again at its volume, to 0.003 eV/Å, and found its force constants by perturbation theory, at 300 eV and Γ. They were interpolated to 4×4×4 wavevectors. The long-ranged forces of the Born charges are left out in this cell, where the filled and empty levels at that k-point, which may be a defect's, lie within 0.5 eV, and the levels there are smeared by 0.05 eV. A mode's diffusivity sums its couplings to the others by the heat flux, and we gave that sum's delta function a Gaussian's standard deviation of 0.32 meV, which is four spacings of the lower half of the modes. The modes have Bose–Einstein statistics, and the structure is frozen at every temperature. Anharmonicity, the long free paths of sound waves, any electrons' heat and a film's interfaces are left out.", "known_error": "It usually reads low, and it failed its check on changes. For about 35 chalcogenide glasses and films at room temperature, it gave a median of about 0.75 of the measured value, and 0.6 to 1.15 for eight in ten. Most bulk selenides read about 0.7, as did Ge₂Sb₂Te₅, the best-measured film, while one laboratory's films and two Te-rich glasses mostly read high. It followed the changes among bulk Ge–Ga–Se glasses, but among like tellurides it did worse than assuming none. Other temperatures are unchecked, and many such glasses soften or crystallise below 600 K.", "cautions": ["Some of these results are doubtful; see the notes after them."], "at_300_k_w_per_m_k": 0.129, "along_x_y_and_z_at_300_k_w_per_m_k": [0.147, 0.108, 0.133], "by_temperature_w_per_m_k": {"100 K": 0.12, "150 K": 0.125, "200 K": 0.128, "250 K": 0.129, "300 K": 0.129, "400 K": 0.13, "500 K": 0.13, "600 K": 0.131}, "notes_on_the_results": {"cautions": ["In this cell, some interpolated modes away from Γ are imaginary, and are left out."]}}, "run_times": ["r²SCAN+rVV10 relaxation, perturbation theory and Allen–Feldman sums in our DFT code (100 atoms): 3,100 s on 16 vCPUs (AMD EPYC)."]}